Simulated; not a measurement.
{"fragment": "CH3", "formula": "CH3", "covered_by": "CH2CHCH2*, 3 in the cell, or 2.9 a nm²", "face": "IrAl(110)", "about": "Part of a network of reactions for the thermal atomic layer deposition of IrAl on itself. The slab was cut from the crystal at rev-vdW-DF2's lattice (a = 3.006 Å), and is 6.5 Å thick, with its lowest 50% of atoms held and Al and Ir outermost. In rev-vdW-DF2 it had the lowest surface energy, by only 1 to 3%, of 8 endings of 5 low-index faces that aren't polar, each in its smallest cell, at chemical potentials midway between those of the film's equilibria with its two neighbouring solids. In rev-vdW-DF2's tests of this slab with Cl, CO and an adatom, a finer k-mesh than the energies' moved an energy of adsorption by up to 0.04 eV (2.2%), a wider cell (where the site was the same) by 0.02 eV (1.0%), and more held layers by 0.08 eV (4.1%), where the percentages are of those energies' mean size.", "method": "Plane-wave PAW DFT in our DFT code. rev-vdW-DF2 made the structures and vibrations, from starts that learned potentials proposed, and r²SCAN+rVV10, optB88-vdW and RPBE are single points on those structures. optB88-vdW is close kin to rev-vdW-DF2, so their agreement shows little. RPBE has no dispersion, so it binds large fragments too weakly, to the slab and to each other. A star marks what is adsorbed. Energies are electronic, with no zero-point energy unless they say so. PET-MAD ran with D3 dispersion. The slab is Al32Ir32, with its lowest 32 atoms held, in a cell of 1.02 nm² by 22.5 Å, with a dipole correction. Its k-mesh is 2×2 shifted for structures and 3×3 for energies, which are extrapolated from a Gaussian smearing of 0.2 eV. Each energy had a search for lower electronic states. rev-vdW-DF2's also tested for a magnet, and the other methods have spin only where it found one. In a bond or a structure the slab's atoms are marked (s) and the layer's (l), and z is from the slab's highest atom under the layer alone. Atoms count as bonded within 1.22 times the sum of their covalent radii plus 0.1 Å, and hollows of different stacking aren't told apart. Wavenumbers are with the slab held still, so by the reduced mass the stretch of a bond to one of its atoms is too low, by up to about half where that atom is much the lighter. The layer is held still too, so the stretch of a heavy atom's bond to one of its light atoms can be several times too low. The layer's copies are spectators, and whatever the equation names is added to them. Every structure has that same count, which stay whole on the slab but are arranged anew, and its energy is taken against the layer alone, as its own search arranged it, which needn't be the lowest way. What is added can squeeze the spectators into the rest of a small cell, which can cost more than on a wide face at this coverage. Only a metal atom that is added, bare or in a complex, may bond to spectators, and not if one of its ligands is their like. Any other bond to one counts as another species, and so as another step. Whether such a layer would form, or last at a process's temperature, isn't tested here.", "the_layer_alone_in_rev-vdW-DF2": {"copies_by_their_bonds": {"C to 1 Ir (×3)": 3}}, "known_errors": ["Against 9 binding energies of H, O and small molecules on Ru, Rh and Ir, derived from measurements, the mean absolute error was 0.33 eV (29% of the mean size) in rev-vdW-DF2, 0.49 (43%) in r²SCAN+rVV10, 0.33 (29%) in optB88-vdW and 0.29 (25%) in RPBE. In rev-vdW-DF2, all of them were too strong. RPBE's error is mostly that of NH₃ and two alkanes, which it binds too weakly or not at all. In rev-vdW-DF2, 7 differences between them of over 0.2 eV (0.61 on average) were 25% off, and 100% had the right sign. So rev-vdW-DF2 missed our pass mark (0.2 eV and 25%, with differences under 50% off and 85% right in sign). Trends between faces are barely tested. No measured case had a halogen, a precursor or a large ligand, or was on Mo or a compound.", "That check is of clean faces. Among spectators only two values were checked, water's binding among O on Ru and CO's barrier to burning among O on Rh (with 0.44 of a layer, against the measured 0.5), and the mean absolute error was 0.18 eV (20% of the mean size) in rev-vdW-DF2, 0.33 (37%) in r²SCAN+rVV10, 0.18 (21%) in optB88-vdW and 0.27 (30%) in RPBE. These are too few for a pass.", "A lower arrangement may exist. A fragment that is no step's reactant has seldom had such a start.", "Of 161 random states and tops on covered faces, a search twice as long from another seed found one lower by over 0.1 eV for 29 (18%), by 1.12 eV at most, and only a higher one for 25. It found one for 1 of the 2 that had none.", "In 14 random cases with no spin in the narrower cells, VASP's r²SCAN+rVV10 gave the saddles' heights over their two ends within 0.008 eV of this program's on average (1.0% of their mean size), and 0.04 eV at worst."], "search": "The learned potential PET-MAD relaxed 72 starts, and then 32 changes to the lowest. Some were set aside, as it bonded to a spectator (10 starts); a spectator broke up (7 starts). Another learned potential relaxed the lowest again. DFT relaxed 5 of the proposed structures.", "reaction": "CH3(g) → CH3*", "its_energy_eV": {"covered": {"rev-vdW-DF2": -2.06, "r²SCAN+rVV10": -1.96, "optB88-vdW": -2.03, "RPBE": -1.49, "range": "0.57 eV, 30% of their mean size (0.10 eV without RPBE)", "signs": "agree"}, "clean": {"rev-vdW-DF2": -2.04, "r²SCAN+rVV10": -1.93, "optB88-vdW": -1.99, "RPBE": -1.58}}, "rise_from_the_clean_face_eV": {"rev-vdW-DF2": -0.02, "r²SCAN+rVV10": -0.03, "optB88-vdW": -0.04, "RPBE": 0.08, "range": "0.12 eV, of values near zero (0.02 eV without RPBE)", "signs": "differ, but only by RPBE's"}, "in_rev-vdW-DF2": {"bonded": "C to 1 Ir", "bonded_on_the_clean_face": "C to 1 Ir", "bonds_to_the_slab_Å": {"C1–Ir(s)": [2.17]}, "own_bonds_Å": {"C1–H2": 1.1, "C1–H3": 1.1, "C1–H4": 1.1}, "bader_charge_e": -0.23, "bader_charges_e": {"C1": -0.15, "H2": -0.02, "H3": -0.03, "H4": -0.03}, "work_function_eV": {"the_layer_alone": 3.97, "with_it": 3.92}, "wavenumbers_cm-1": "73 113 149 453 744 764 1180 1405 1420 2929 2988 3012", "to_the_nearest_spectators_Å": ["H3–H(l) 2.22", "H4–H(l) 2.37", "H3–H(l) 2.56"], "structure_Å": "C1 0.00 0.00 2.12; H2 -0.67 -0.78 2.51; H3 1.00 -0.18 2.53; H4 -0.34 0.97 2.51; Ir(s) 0.05 -0.02 -0.05; H(l) 2.59 -1.73 2.42; H(l) -2.54 1.85 2.46; H(l) 2.38 1.98 2.54"}, "run_times": ["a search for a fragment's layers with the learned potential PET-MAD (144 atoms): 3,051 s on 16 vCPUs (AMD EPYC).", "anneals by molecular dynamics, and relaxations with a learned potential, and not DFT (88 atoms): 95 s on one shared H100.", "relaxations with a learned potential, and not DFT, 2 runs (88 to 92 atoms): 2 s each on one shared H100.", "rev-vdW-DF2 relaxation of a slab in our DFT code, 9 runs (88 to 92 atoms): 81 to 202 s each on 16 vCPUs (AMD EPYC, Intel Xeon).", "rev-vdW-DF2 single point on a slab in our DFT code, with a search for lower electronic states, 4 runs (88 to 92 atoms): 15 to 283 s each on 16 vCPUs (AMD EPYC).", "a search for a fragment's poses with the learned potential PET-MAD (68 atoms): 53 s on 16 vCPUs (AMD EPYC).", "a search for a fragment's poses among spectators with the learned potential PET-MAD (92 atoms): 342 s on 16 vCPUs (Intel Xeon).", "r²SCAN+rVV10 single point on a slab in our DFT code, with a search for lower electronic states, 2 runs (88 to 92 atoms): 79 to 120 s each on 16 vCPUs (AMD EPYC).", "optB88-vdW single point on a slab in our DFT code, with a search for lower electronic states, 2 runs (88 to 92 atoms): 37 to 76 s each on 16 vCPUs (AMD EPYC, Intel Xeon).", "RPBE single point on a slab in our DFT code, with a search for lower electronic states, 2 runs (88 to 92 atoms): 35 to 54 s each on 16 vCPUs (Intel Xeon).", "rev-vdW-DF2 force constants of an adsorbate by finite differences in our DFT code (92 atoms): 274 s on 16 vCPUs (AMD EPYC)."]}